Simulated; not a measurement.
{"title": "GaCH₃* → Ga* + CH₃*, bridging the two atoms of one dimer (Ge and Ge) on Ge(001)-2×1", "sort": "decomposition of an adsorbed fragment", "process": "epitaxy on Ge from the vapour, or its doping, pretreatment or contamination", "equation": "GaCH₃* → Ga* + CH₃*", "surface": "Ge(001)-2×1: rows of dimers, eight to a cell. It is clean but for the reacting site. The site is the two atoms of one dimer (Ge and Ge), which the group bridges. In the equation, * marks a group on the surface.", "series": [{"series": "decomposition of an adsorbed fragment, as the reaction changes (crystal: Ge; face: (001)-2×1; cover of the other sites: none; bridging the two atoms of one dimer (Ge and Ge))", "what_changes": "the reaction", "here": "GaCH₃* → Ga* + CH₃*"}, {"series": "decomposition of an adsorbed fragment, as the crystal changes (reaction: GaCH₃* → Ga* + CH₃*; face: (001)-2×1; cover of the other sites: none; site: the two atoms of one dimer, bridged)", "what_changes": "the crystal", "here": "Ge, bridging the two atoms of one dimer (Ge and Ge)"}, {"series": "decomposition of an adsorbed fragment, as the site changes (reaction: GaCH₃* → Ga* + CH₃*; crystal: Ge; face: (001)-2×1; cover of the other sites: none)", "what_changes": "the site", "here": "bridging the two atoms of one dimer (Ge and Ge)"}], "method": {"slab": "The slab has 7 atomic layers, and was built at the bulk's r²SCAN+rVV10 lattice constants. Its lowest two layers are held, as is the underside's ending of H. The top's reconstruction and cover were chosen, and weren't tested against others. For this record DFT relaxed all but the 64 held atoms of the slab's 149 (GaGe₁₁₂CH₃₅), in a periodic cell of 16.00 by 16.00 Å at 90° (2.56 nm²) that is 27.5 Å high.", "dft": "Plane-wave PAW DFT in our DFT code, with a cutoff of 510 eV (around which the plane waves fade out), the single k-point (0.25, 0.25), Gaussian smearing of 0.02 eV and a dipole correction. Structures were converged on r²SCAN+rVV10's own forces, to 0.03 eV/Å unless a doubt says otherwise, by our optimiser, in which a learned potential only chooses the next point. Each energy is then a single point with a search for lower electronic states, magnetic ones included. The values in HSE06-D3(BJ), rev-vdW-DF2 and RPBE are such single points on r²SCAN+rVV10's structures, and not those methods' own minima or saddles. RPBE has no dispersion term, so can put a state that dispersion binds, as it does a large adsorbed molecule, far too high.", "search": "Paths were searched with the potential PET-MAD (PET-MAD-S 1.6, learned from r²SCAN without spin), with D3(BJ) added. From 4 choices of reacting atoms it relaxed 139 poses with the bonds half made, tried to climb from 19 of them to saddles, and drove the bonds from 10 other starts, and found 8 paths, repeats included. 5 of the lowest paths were then tried in DFT. The record gives one that runs downhill from the gas if there is one, and otherwise the lowest, preferring those without side reactions. Each saddle has a negative curvature in DFT, and was followed down on both sides. A lower path, or another reaction altogether, may exist.", "zero_point_terms": "They are harmonic, from the vibrations of 11 atoms at and around the reacting bonds, with all the others held. Each is for r²SCAN+rVV10's own states, and needn't suit a method whose value is between others.", "warnings": "The optimiser's points go through the program's interface for dynamics, which can warn of a trajectory's energy whenever the search jumps to an unrelated structure. A real change of electronic state at a given structure shows against its single point, and is then listed as a doubt."}, "known_errors": ["This sort of step missed our check against measurements. Against a barrier that we estimated from the measured lifetime of SiH₃ on Si(001) and an assumed prefactor, with zero-point terms added and the lowest of our mechanisms, r²SCAN+rVV10 was 0.34 eV too low (36% of its size). On the same structures the error was 0.34 eV (37%) in HSE06-D3(BJ), 0.53 eV (56%) in rev-vdW-DF2, 0.40 eV (43%) in RPBE.", "In 94 random steps of this kind, a second search with two to four times the tries found a path more than 0.1 eV lower, or one with no barrier, in 6, where barriers averaged 1.0 eV. Six slower ones hadn't ended, and neither search can find a mechanism that wasn't among its routes.", "On our structures, mostly of non-metals, VASP's single points repeated 133 of r²SCAN+rVV10's barriers to 0.008 eV on average (1% of their mean size), and 159 reaction energies to 0.012 eV (1%). A finer k-mesh moved such values by under 0.01 eV on average (under 1%), and by 0.17 eV at most.", "Energies are electronic ones, extrapolated to no smearing, with no zero-point, thermal or entropy terms and no spin–orbit coupling. They hold for this slab and coverage, and the slab's size wasn't varied for this case."], "doubts": ["Some of these results are doubtful; see the notes after them."], "reacting_bonds": {"site_and_mechanism": "the group's CH₃ moves to a surface Ge atom that is two bonds from its site", "bonds_to_form": ["C146–Ge7"], "bonds_to_break": ["Ga145–C146"]}, "outcome": "One saddle was found on the path.", "values": [{"quantity": "barrier", "definition": "The energy of the saddle less that of the path's start.", "eV": {"r²SCAN+rVV10": 0.96, "HSE06-D3(BJ)": 1.04, "rev-vdW-DF2": 0.83, "RPBE": 0.9}, "agreement": "The slab's 3 methods with dispersion span 0.21 eV, or 22% of r²SCAN+rVV10's value.", "zero_point_term_to_add_eV": {"r²SCAN+rVV10": -0.04}}, {"quantity": "reverse barrier", "definition": "The energy of the saddle less that of the path's end.", "eV": {"r²SCAN+rVV10": 1.56, "HSE06-D3(BJ)": 1.64, "rev-vdW-DF2": 1.44, "RPBE": 1.47}, "agreement": "The slab's 3 methods with dispersion span 0.20 eV, or 13% of r²SCAN+rVV10's value.", "zero_point_term_to_add_eV": {"r²SCAN+rVV10": -0.07}}, {"quantity": "reaction energy", "definition": "The energy of the path's end less that of the surface before the step. It's negative where the step releases energy. The product is the minimum in which this path ends, and may not be the lowest.", "eV": {"r²SCAN+rVV10": -0.88, "HSE06-D3(BJ)": -0.91, "rev-vdW-DF2": -0.93, "RPBE": -0.74}, "agreement": "The slab's 3 methods with dispersion agree on the sign, and span 0.05 eV, or 6% of r²SCAN+rVV10's value. RPBE, without dispersion, has the same sign as r²SCAN+rVV10.", "zero_point_term_to_add_eV": {"r²SCAN+rVV10": 0.03}}], "rate_constants": {"about": "log₁₀ of rates in s⁻¹ over one saddle at one site, by harmonic transition-state theory. Each takes its method's energies, and r²SCAN+rVV10's quantum vibrations of the atoms that the zero-point terms cover, with those under 50 cm⁻¹ raised to that. The spread is that of the methods with dispersion. It isn't the whole error, since tunnelling, other paths, anharmonic motion and the other atoms' entropy are left out. None is given where a barrier is too low for the theory, or from a molecule that the method binds by under 3kT. They haven't been checked against measurements, and aren't rates of growth or etching.", "tables": [{"of": "From the path's start over the saddle.", "rates": [{"celsius": 300, "log10_per_second": {"r²SCAN+rVV10": 4.3, "HSE06-D3(BJ)": 3.6, "rev-vdW-DF2": 5.4, "RPBE": 4.8}, "spread_in_decades": 1.8}, {"celsius": 400, "log10_per_second": {"r²SCAN+rVV10": 5.5, "HSE06-D3(BJ)": 4.9, "rev-vdW-DF2": 6.5, "RPBE": 6.0}, "spread_in_decades": 1.6}, {"celsius": 500, "log10_per_second": {"r²SCAN+rVV10": 6.4, "HSE06-D3(BJ)": 5.9, "rev-vdW-DF2": 7.3, "RPBE": 6.8}, "spread_in_decades": 1.4}]}, {"of": "Backwards from the path's end over the saddle.", "rates": [{"celsius": 300, "log10_per_second": {"r²SCAN+rVV10": -0.3, "HSE06-D3(BJ)": -1.1, "rev-vdW-DF2": 0.7, "RPBE": 0.5}, "spread_in_decades": 1.8}, {"celsius": 400, "log10_per_second": {"r²SCAN+rVV10": 1.6, "HSE06-D3(BJ)": 1.0, "rev-vdW-DF2": 2.6, "RPBE": 2.4}, "spread_in_decades": 1.6}, {"celsius": 500, "log10_per_second": {"r²SCAN+rVV10": 3.1, "HSE06-D3(BJ)": 2.6, "rev-vdW-DF2": 3.9, "RPBE": 3.7}, "spread_in_decades": 1.3}]}]}, "notes": ["A separate search over sites and conformers found no product of this equation alone that lies more than 0.05 eV below this path's."], "states": {"about": "All of these are r²SCAN+rVV10's, unless a key names another method. An atom's number is its place in the cell, and a bonded neighbour is any atom within about 1.3 times the sum of the covalent radii, which at a saddle can be a mere contact. Energies count from the surface before the step, with any arriving gas far away. An imaginary wavenumber is from DFT's curvature along a direction that the optimiser's model gave, so its size is a lower limit. Stiff vibrations are the harmonic ones above 1300 cm⁻¹, of the atoms around the reacting bonds alone. Bader's charges are left out where their basins were doubtful, and on a slab with covalent bonds between like atoms, where their signs can mislead. Löwdin's are on another scale, and are too positive by the electrons that their orbitals miss, as their mean shows. A slab's gap and edges are those of the whole thin slab at its k-points, surface states and underside included, so they aren't the material's own. Those points omit Γ, so they can overstate even the slab's gap, and serve only to compare states. The dipole is the whole cell's, and is positive where its positive end is on top.", "in_order": [{"state": "the surface before the step", "is": "a minimum", "energy_eV": 0.0, "lengths_Å": {"C146–Ge7": 6.28, "Ga145–C146": 1.95}, "stiff_vibrations_per_cm": [1434, 1437, 3036, 3122, 3138], "bonded_neighbours_Å": {"Ge7": "Ge19 2.44, Ge23 2.44, Ge8 2.52", "Ga145": "C146 1.95, Ge12 2.38, Ge11 2.59", "C146": "H149 1.09, H147 1.09, H148 1.09, Ga145 1.95"}, "loewdin_charges_e": {"Ge7": 0.2, "Ga145": 0.53, "C146": -0.74, "mean of all atoms": 0.03}, "gap_eV": {"r²SCAN+rVV10": 0.74, "HSE06-D3(BJ)": 1.09}, "band_edges_from_the_vacuum_eV": {"r²SCAN+rVV10": {"highest_filled": -4.86, "lowest_empty": -4.12}, "HSE06-D3(BJ)": {"highest_filled": -4.97, "lowest_empty": -3.87}}, "dipole_e_Å": 0.3}, {"state": "the path's start", "is": "a minimum", "energy_eV": -0.28, "lengths_Å": {"C146–Ge7": 6.02, "Ga145–C146": 1.96}, "stiff_vibrations_per_cm": [1428, 1436, 3018, 3105, 3132], "bonded_neighbours_Å": {"Ge7": "Ge23 2.43, Ge19 2.43, Ge8 2.48", "Ga145": "C146 1.96, Ge12 2.46, Ge8 2.57, Ge24 2.90", "C146": "H148 1.09, H149 1.09, H147 1.09, Ga145 1.96"}, "loewdin_charges_e": {"Ge7": 0.21, "Ga145": 0.41, "C146": -0.73, "mean of all atoms": 0.03}, "gap_eV": {"r²SCAN+rVV10": 0.73, "HSE06-D3(BJ)": 1.08}, "dipole_e_Å": 0.08, "other_bonds_since_the_reactants": "Ge8–Ga145 and Ge24–Ga145 formed, and Ge11–Ga145 parted"}, {"state": "the saddle", "is": "a saddle", "energy_eV": 0.68, "lengths_Å": {"C146–Ge7": 2.55, "Ga145–C146": 2.15}, "angles_deg": {"Ga145–C146–Ge7": 75}, "imaginary_wavenumber_per_cm": 202, "stiff_vibrations_per_cm": [1409, 1420, 2928, 3020, 3129], "bonded_neighbours_Å": {"Ge7": "Ge23 2.46, Ge19 2.52, Ge8 2.58, Ga145 2.88", "Ga145": "C146 2.15, Ge8 2.52, Ge12 2.70, Ge7 2.88", "C146": "H148 1.09, H147 1.10, H149 1.10, Ga145 2.15"}, "loewdin_charges_e": {"Ge7": 0.24, "Ga145": 0.27, "C146": -0.71, "mean of all atoms": 0.03}, "gap_eV": {"r²SCAN+rVV10": 0.75, "HSE06-D3(BJ)": 1.09}, "dipole_e_Å": 0.14, "other_bonds_since_the_reactants": "Ge8–Ga145 formed, and Ge11–Ga145 parted"}, {"state": "the path's end", "is": "a minimum", "energy_eV": -0.88, "lengths_Å": {"C146–Ge7": 1.97, "Ga145–C146": 4.27}, "stiff_vibrations_per_cm": [1444, 1448, 3029, 3119, 3128], "bonded_neighbours_Å": {"Ge7": "C146 1.97, Ge23 2.45, Ge19 2.46, Ge8 2.54", "Ga145": "Ge8 2.53, Ge12 2.53, Ge24 2.89", "C146": "H147 1.09, H148 1.09, H149 1.09, Ge7 1.97"}, "loewdin_charges_e": {"Ge7": 0.29, "Ga145": 0.19, "C146": -0.67, "mean of all atoms": 0.03}, "gap_eV": {"r²SCAN+rVV10": 0.75, "HSE06-D3(BJ)": 1.1}, "dipole_e_Å": 0.08, "other_bonds_since_the_reactants": "Ge8–Ga145 and Ge24–Ga145 formed, and Ge11–Ga145 parted"}]}, "structures": {"about": "Positions in Å of the reacting groups and the atoms that hold them, with the vacuum along +z. The slab is periodic in its plane, so two bonded atoms may be printed a cell apart. The minima and saddles are r²SCAN+rVV10's.", "the path's start": "Ge7 8.88 4.04 14.86; Ge8 11.28 4.14 15.45; Ge12 11.15 7.87 15.35; Ge19 8.10 1.85 14.13; Ge23 8.07 6.19 14.08; Ge24 11.85 6.00 13.85; Ga145 12.25 6.15 16.72; C146 13.97 5.76 17.57; H147 14.63 5.31 16.83; H148 14.43 6.66 17.97; H149 13.81 5.04 18.38", "the saddle": "Ge7 8.98 4.14 15.06; Ge8 11.54 4.02 15.39; Ge12 10.98 7.78 15.23; Ge19 8.14 1.93 14.20; Ge23 8.08 6.20 14.04; Ge24 11.92 5.93 13.90; Ga145 10.50 5.73 16.91; C146 8.67 4.79 17.51; H147 9.09 4.42 18.45; H148 7.97 5.61 17.69; H149 8.07 3.93 17.16", "the path's end": "Ge7 8.63 4.03 15.29; Ge8 11.18 4.08 15.29; Ge12 11.11 7.96 15.16; Ge19 8.13 1.92 14.13; Ge23 8.07 6.11 14.13; Ge24 11.84 5.99 13.85; Ga145 11.75 6.08 16.73; C146 8.04 4.02 17.17; H147 8.48 3.18 17.70; H148 8.32 4.95 17.65; H149 6.95 3.92 17.19"}, "notes_on_the_results": {"doubts": ["As relaxed, the path's start differs from the surface as it was built and described: it has gained 1 Ge–Ga bond and has lost 1 Ge–Ga bond."]}, "run_times": ["relaxations with the learned potential PET-MAD and D3(BJ) (149 atoms): 52 s on 8 vCPUs (AMD EPYC).", "r²SCAN+rVV10 relaxation in our DFT code, with the learned potential PET-MAD choosing the steps, 6 runs (149 atoms): 204 to 667 s each on 16 vCPUs (AMD EPYC, Intel Xeon).", "r²SCAN+rVV10 single point in our DFT code, with a search for lower electronic states, 9 runs (149 atoms): 293 to 1,429 s each on 16 vCPUs (AMD EPYC, Intel Xeon).", "search for the step's paths with the learned potential PET-MAD and D3(BJ) (149 atoms): 4,060 s on 16 vCPUs (Intel Xeon).", "r²SCAN+rVV10 search for saddles and their ends in our DFT code, with the learned potential PET-MAD choosing the steps (149 atoms): 4,053 s on 16 vCPUs (AMD EPYC).", "rev-vdW-DF2 single point in our DFT code, with a search for lower electronic states (149 atoms): 796 s on 16 vCPUs (Intel Xeon).", "RPBE single point in our DFT code, with a search for lower electronic states (149 atoms): 214 s on 16 vCPUs (AMD EPYC).", "HSE06-D3(BJ) single point in our DFT code, with a search for lower electronic states (149 atoms): 43 s on one H100.", "rev-vdW-DF2 single points on 3 structures in our DFT code, with a search for lower electronic states (149 atoms): 557 s on 16 vCPUs (AMD EPYC).", "RPBE single points on 3 structures in our DFT code, with a search for lower electronic states (149 atoms): 816 s on 16 vCPUs (Intel Xeon 6975P-C).", "HSE06-D3(BJ) single points on 3 structures in our DFT code, with a search for lower electronic states (149 atoms): 123 s on one H100.", "r²SCAN+rVV10 force constants by finite differences in our DFT code, 4 runs (149 atoms): 1,888 to 3,579 s each on 16 vCPUs (AMD EPYC, Intel Xeon).", "search for the lowest product with the learned potential PET-MAD and D3(BJ) (149 atoms): 853 s on 16 vCPUs (AMD EPYC)."]}